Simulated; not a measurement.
{"formula": "C14H18", "space_group": "P2_1/c", "property": "refractive index and optical absorption", "method": {"name": "r²SCAN+rVV10 by independent particles, moved to HSE06's gap, without excitons, local fields, phonons or spin–orbit coupling", "program": "dft", "known_error": "In our tests on three crystals of molecules or rare-gas atoms the refractive index was 6 to 9% too high, partly because their relaxed cells are denser than the measured ones."}, "notes": ["Local fields, which are strong in a molecule or a molecular ion, would lower the index most along its bonds, and can halve the birefringence.", "The onsets rest on HSE06's gap, which is too narrow in such crystals, and leave out excitons, which lower a real edge and so take back much of that error, or reverse it. In our two tests, that gap lay 0.3 and 0.4 eV above the measured edge of absorption.", "The remaining notes are on the crystal's structure and ground state.", "In a crystal of molecules, the gap in r²SCAN+rVV10 was typically 35 to 45% narrower than by G₀W₀ in our tests."], "structure": {"cell": {"a": 9.001, "b": 5.25, "c": 11.755, "beta": 112.45}, "sites": [["C", "4e", 0.0536, 0.1067, 0.4935], ["C", "4e", 0.1366, 0.2463, 0.7233], ["C", "4e", 0.1458, 0.235, 0.6116], ["C", "4e", 0.2713, 0.0597, 0.274], ["C", "4e", 0.2829, 0.0828, 0.1466], ["C", "4e", 0.3147, 0.6177, 0.5678], ["C", "4e", 0.4316, 0.0978, 0.1179], ["H", "4e", 0.0207, 0.7494, 0.0719], ["H", "4e", 0.0602, 0.1534, 0.7632], ["H", "4e", 0.1359, 0.0332, 0.4527], ["H", "4e", 0.2347, 0.6294, 0.7931], ["H", "4e", 0.2395, 0.6146, 0.4704], ["H", "4e", 0.3495, 0.6942, 0.107], ["H", "4e", 0.3781, 0.1203, 0.3522], ["H", "4e", 0.4373, 0.2579, 0.5537], ["H", "4e", 0.4543, 0.5543, 0.3086]], "relaxed_in": "r²SCAN+rVV10", "starting_structure": "a measured one from the Crystallography Open Database"}, "values": {"refractive_index_at_long_wavelengths": 1.7, "electronic_permittivity": 2.88, "refractive_index_at_589_nm": 1.72, "refractive_index_at_589_nm_by_polarisation": {"along b": 1.66, "at 35° from a": 1.67, "at 13° from c": 1.83}, "birefringence_at_long_wavelengths": 0.152, "birefringence_at_589_nm": 0.173, "abbe_number": 40, "onset_of_direct_absorption_at_1_per_μm_eV": 5.6, "onset_above_band_gap_eV": 0.22, "onset_of_direct_absorption_at_10_per_μm_eV": 5.7, "direct_absorption_at_589_nm_per_μm": 0, "efficiency_of_an_ideal_solar_cell_0.5_μm_thick_by_direct_absorption_percent": 0.0}, "ground_state": {"method": "r²SCAN+rVV10", "program": "dft", "energy_above_hull_meV_per_atom": 247, "magnetic_order": "none"}, "notes_on_the_results": {"notes": ["Every transition is moved up by 0.92 eV, which makes the least direct gap 5.56 eV, as in HSE06. The band gap in HSE06 is 5.38 eV, and without phonons nothing is absorbed between the two.", "The transition across r²SCAN+rVV10's least direct gap, at Γ, is forbidden or nearly so: its Kane energy 2|p|²/m is under 0.01 eV. The first transition at that point whose mean Kane energy is 1 eV or more lies 0.18 eV higher.", "Some polarisation reaches 1 per μm at 5.58 eV, and at 5.88 eV all of them do, a spread of 0.30 eV. The first polarisation lies at 14° from c and the last at 36° from a, 89° apart.", "Up to 13 eV, the mean ε₂, smoothed by 0.1 eV, has peaks of 3.4 at 5.9 eV, 1.8 at 8.0 eV and 3.2 at 11.3 eV.", "The remaining notes are on the crystal's structure and ground state.", "Its volume ends 7% smaller than in the measured structure from which it began. The calculation leaves out thermal and zero-point expansion."]}, "run_times": {"this_property": ["HSE06 single point with band energies (64 atoms, 12 k-points, bands at 7 k-points): 28 s on 16 vCPUs (AMD EPYC).", "r²SCAN+rVV10 single point with independent-particle optics (64 atoms, 36 k-points, 18-point k-mesh for the optics, 211 bands, k·p interpolation between the k-points): 32 s on 16 vCPUs (AMD EPYC).", "r²SCAN+rVV10 single point with independent-particle optics (64 atoms, 36 k-points, 1 k-point for the optics, 97 empty bands): 21 s on 16 vCPUs (AMD EPYC).", "Together these used 22 vCPU-minutes."]}}